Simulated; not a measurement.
{"formula": "CaV2O6", "space_group": "C2/m", "property": "large polarons", "method": {"name": "r²SCAN, by Fröhlich's model and Feynman's solution of it, from the band masses, the Born charges and the vibrations at Γ", "program": "dft", "known_error": "In our tests on six simple semiconductors and halides, the electrons' coupling lay within 20% of the value that follows from measurements in five (listed by Devreese, arXiv:cond-mat/0004497) and was half of it in CuCl (whose measured phonon we took from memory), and holes, edges of d or f bands and compounds of Pb, Bi or Po weren't tested."}, "notes": ["Masses are in electron masses, at the polar phonons' energy from each band edge, and α is the Fröhlich coupling. The model leaves out short-range forces, which can trap a carrier whatever its α.", "Here k is in the reciprocal vectors of the cell that is given.", "The remaining notes are on the crystal's structure and ground state.", "In our tests on thirteen oxides of pentavalent V, the gap in r²SCAN was from 13% narrower than the measured one to 30% wider, and more often wider."], "caution": "The crystal's structure or ground state is in some doubt; see the notes after the results.", "structure": {"cell": {"a": 10.114, "b": 3.636, "c": 7.132, "beta": 103.49}, "sites": [["Ca", "2a", 0, 0, 0], ["V", "4i", 0.2363, 0, 0.6712], ["O", "4i", 0.0903, 0, 0.7284], ["O", "4i", 0.246, 0, 0.3964], ["O", "4i", 0.3601, 0, 0.8739]], "relaxed_in": "r²SCAN", "starting_structure": "a calculated one from the Materials Project"}, "values": {"electron_frohlich_coupling": null, "electron_polaron_binding_meV": null, "electron_polaron_mass_m_e": null, "hole_frohlich_coupling": 5.4, "hole_polaron_binding_meV": 406, "hole_polaron_mass_m_e": null, "mean_longitudinal_polar_phonon_meV": 70}, "ground_state": {"method": "r²SCAN", "program": "dft", "energy_above_hull_meV_per_atom": 0, "magnetic_order": "none"}, "notes_on_the_results": {"notes": ["ε∞ is 3.74 and ε₀ is 11.3, and 1/ε∞ − 1/ε₀, as a mean over directions, is 0.174. The longitudinal polar modes that screen most lie between 33 and 125 meV. One mean stands for them only roughly.", "Electrons, at the zone-boundary point k = (0.5, 0.5, 0): the conductivity mass is 7.3, and α uses ⟨√m⟩² = 10. Summed over the polar modes, α is 8.06, and with a mean phonon of 69 meV the length √(ħ/2mω) is 2.3 Å. The polaron is bound by 673 meV, and its mass is 570. With the band's anisotropy, the coupling is taken to add to the polaron's mass as α = 9.37 would in a round band. By direction and band, the masses run from about 4.2 to 36 or more, so one mass stands for them only roughly. The polaron's binding and mass are unsure, since so strongly coupled a carrier may well trap itself and hop, which a large polaron's model doesn't describe. None of these numbers for the electrons counts as a value, since in r²SCAN another valley, or a flat stretch of the band, lies within 0.05 eV of their edge, and the model leaves that out.", "Holes, at the zone-boundary point k = (1, 0, 0): the conductivity mass is 4.0, and α uses ⟨√m⟩² = 4.6. Summed over the polar modes, α is 5.40, and with a mean phonon of 69 meV the length √(ħ/2mω) is 3.5 Å. The polaron is bound by 406 meV, and its mass is 28. With the band's anisotropy, the coupling is taken to add to the polaron's mass as α = 6.03 would in a round band. By direction and band, the masses run from about 2.8 to 11 or more, so one mass stands for them only roughly. The polaron's mass counts as no value, since at so strong a coupling it rises steeply with any error in α, and the carrier may trap itself. Another valley, 0.06 eV further from the gap, is left out.", "The remaining notes are on the crystal's structure and ground state.", "Only estimates put some other structures of this formula higher, so one may still be lower. They rest partly on a stored DFT result in the DFT code's r²SCAN, and partly on a structure that a learned potential relaxed, and DFT didn't."]}, "run_times": {"this_property": ["r²SCAN DFPT Γ-point phonons, permittivity and Born charges with their ground state (9 atoms, 100 k-points): 96 s on 16 vCPUs (AMD EPYC).", "r²SCAN single point with band energies (9 atoms, 100 k-points, bands at 189 k-points): 3 s on 16 vCPUs (AMD EPYC).", "r²SCAN single point with band energies, 7 runs (9 atoms, 100 k-points): from 3 s (bands at 17 k-points) to 14 s (bands at 15 k-points) on 4 vCPUs, summing to 56 s.", "Together these used 30 vCPU-minutes."]}}